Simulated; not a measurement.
{"formula": "CsNaMnBr4", "space_group": "P2_1/m", "property": "band gap", "method": {"name": "HSE06, without phonons or spin–orbit coupling", "program": "dft"}, "notes": ["Excitations within a partly filled d shell can absorb light far below this gap.", "The remaining notes are on the crystal's structure and ground state.", "r²SCAN+U+rVV10 can choose the wrong magnetic order, or give one to a crystal that really has none."], "values": {"band_gap_eV": 4.74, "gap_type": "direct", "valence_top_at": "Γ", "conduction_bottom_at": "Γ", "least_direct_gap_eV": 4.74, "sizes_of_the_largest_moments_within_atomic_spheres_μB": {"Mn": 4.39}}, "structure": {"cell": {"a": 6.883, "b": 7.466, "c": 9.676, "beta": 108.58}, "sites": [["Cs", "2e", 0.2391, 0.25, 0.0589], ["Na", "2e", 0.1961, 0.25, 0.5373], ["Mn", "2e", 0.7812, 0.25, 0.6748], ["Br", "2e", 0.5334, 0.25, 0.4254], ["Br", "2e", 0.6271, 0.25, 0.8757], ["Br", "4f", 0.0335, -0.0047, 0.7127]], "relaxed_in": "r²SCAN+U+rVV10 (U = 1.7 eV on Mn)", "starting_structure": "a calculated one from the Alexandria database"}, "ground_state": {"method": "r²SCAN+U+rVV10", "program": "dft", "energy_above_hull_meV_per_atom": 74, "band_gap_eV": 4.12, "magnetic_order": "antiferromagnetic"}, "notes_on_the_results": {"on_the_method": {"known_error": "We have no test on such salts of divalent manganese, and in our tests on ten ionic halides without moments, to which it gave 4 to 6 eV, HSE06 was 1.1 to 2.6 eV narrower than the measured band gap."}}, "run_times": {"this_property": ["HSE06 single point with band energies (14 atoms, 12 k-points, bands at 6 k-points, spin-polarised): 49 s on 16 vCPUs (Intel Xeon)."]}}